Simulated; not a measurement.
{"formula": "BaGd2CuO5", "space_group": "Pnma", "property": "the electronic and static permittivities, Born charges and optical vibrations at Γ", "method": {"name": "the dielectric response, starting from the crystal as relaxed in B3LYP", "program": "our DFT code", "run_in": "B3LYP", "as_run": ["Our DFT code calculated the response to a field and the vibrations at Γ by perturbation theory in B3LYP, for the relaxed crystal, in its magnetic order. The force constants come from a coarser k-mesh than usual, on which soft polar vibrations come out too soft."], "by_quantity": ["birefringence: B3LYP, of the electrons alone, at long wavelengths; in size", "refractive index: B3LYP, of the electrons alone, at long wavelengths"], "in_general": "Perturbation theory gives the electronic permittivity and, except in most magnets, the Born charges. Where it can't take the ground state's functional, another stands in. Harmonic vibrations give the ions' part. Against measurements, r²SCAN's electronic permittivity was typically 5% off (HSE06's 2%), at worst 31% high or 66% low, and the top frequency 3%. Across 120 crystals, r²SCAN's static permittivity was typically 4% off below 20, and 21% above. Our DFT code gives the electrons' response and force constants. A repeat uses VASP. Our own scripts take slopes where runs give only forces or Berry phases, impose symmetry and sum rules, find the modes, and apply Gonze and Lee's formulas."}, "notes": ["Our DFT code calculated the response to a field and the vibrations at Γ by perturbation theory in B3LYP, for the relaxed crystal, in its magnetic order. The force constants come from a coarser k-mesh than usual, on which soft polar vibrations come out too soft."], "structure": {"cell": {"a": 12.402, "b": 5.772, "c": 7.377}, "sites": [["Ba", "4c", 0.0943, 0.25, 0.0676], ["Gd", "4c", 0.2133, 0.25, 0.611], ["Gd", "4c", 0.4269, 0.25, 0.8932], ["Cu", "4c", 0.3391, 0.25, 0.2796], ["O", "4c", 0.403, 0.25, 0.5798], ["O", "8d", 0.0695, 0.5093, 0.6612], ["O", "8d", 0.2287, 0.0071, 0.3499]], "relaxed_in": "B3LYP", "starting_structure": "a calculated one from the Materials Project"}, "values": {"electronic_permittivity": 4.33, "static_permittivity": 22.3, "refractive_index": 2.081, "birefringence": 0.077, "lowest_optical_vibration_at_Γ_in_cm⁻¹": 52, "highest_vibration_at_Γ_without_the_longitudinal_shift_in_cm⁻¹": 586, "highest_vibration_at_Γ_with_the_longitudinal_shift_in_cm⁻¹": 591}, "notes_on_the_results": {"notes": ["Electronic permittivity ε∞, with the ions held: 4.45 along a, 4.41 along b and 4.13 along c, with a mean of 4.33. Well below the gap and above the vibrations, the mean gives a refractive index of 2.081, and the birefringence is 0.077.", "Born charges in e, as means over directions, with their range over an element's sites: Ba +2.77, Gd +3.76 to +4.08, Cu +1.79, O −2.63 to −2.43.", "Static permittivity, with the ions free and the cell held: 19.7 along a, 22.7 along b and 24.4 along c, with a mean of 22.3. Of the 17.9 that the ions add to the mean, 2.55 comes from the vibration at 76 cm⁻¹ (kinetic energy 76% Ba and 13% Gd), 2.16 from that at 247 cm⁻¹ (46% O, 38% Gd and 14% Cu) and 1.91 from that at 186 cm⁻¹ (57% O, 24% Gd and 19% Cu). The lowest vibration that adds 0.1 or more is at 61 cm⁻¹ (85% Ba and 14% Gd), and adds 0.12. The polar vibrations' mean frequency, weighted by what each adds and taken over inverse squares, is 123 cm⁻¹.", "Optical vibrations at Γ, without the longitudinal shift, run from 52 to 586 cm⁻¹, and number 105. The lowest one's kinetic energy is 76% Ba and 19% Gd, and the highest one's 100% O. With the field that a long polar wave brings, the highest frequency in any direction is 591 cm⁻¹."]}, "run_times": {"this_calculation": ["Our DFT code, B3LYP DFPT Γ-point phonons with their ground state (36 atoms, 8 k-points, spin-polarised): 2.9 h on 32 vCPUs (AMD EPYC).", "Our DFT code, B3LYP single point (36 atoms, 12 k-points, spin-polarised): 2.7 min on 16 vCPUs (Intel Xeon).", "Our DFT code, B3LYP DFPT permittivity and Born charges with their ground state (36 atoms, 12 k-points, spin-polarised): 26 min on 32 vCPUs (AMD EPYC).", "Together these used 106 vCPU-hours."]}}